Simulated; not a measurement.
{"title": "SiCl₄(g) → SiCl₃* + Cl*, at whichever two nearby dimer atoms give the lowest path (bare Si and bare Si) on Si(001)-2×1", "sort": "dissociative adsorption", "process": "epitaxy on Si from the vapour, or its doping, pretreatment or contamination", "equation": "SiCl₄(g) → SiCl₃* + Cl*", "surface": "Si(001)-2×1: rows of dimers, eight to a cell. It is clean. The site is whichever two nearby dimer atoms give the lowest path (Si and Si), which are bare. In the equation, * marks a group on the surface.", "molecules": ["silicon tetrachloride"], "series": [{"series": "dissociative adsorption, as the reaction changes (crystal: Si; face: (001)-2×1; cover of the other sites: none; at whichever two nearby dimer atoms give the lowest path (bare Si and bare Si))", "what_changes": "the reaction", "here": "SiCl₄(g) → SiCl₃* + Cl*"}, {"series": "dissociative adsorption, as the crystal changes (reaction: SiCl₄(g) → SiCl₃* + Cl*; face: (001)-2×1; cover of the other sites: none; site: whichever two nearby dimer atoms give the lowest path)", "what_changes": "the crystal", "here": "Si, at whichever two nearby dimer atoms give the lowest path (bare Si and bare Si)"}], "method": {"slab": "The slab has 7 atomic layers, and was built at the bulk's r²SCAN+rVV10 lattice constants. Its lowest two layers are held, as is the underside's ending of H. The top's reconstruction and cover were chosen, and weren't tested against others. For this record DFT relaxed all but the 64 held atoms of the slab's 144 (Si₁₁₂H₃₂), in a periodic cell of 15.37 by 15.37 Å at 90° (2.36 nm²) that is 27.5 Å high.", "dft": "Plane-wave PAW DFT in our DFT code, with a cutoff of 510 eV (around which the plane waves fade out), the single k-point (0.25, 0.25), Gaussian smearing of 0.02 eV and a dipole correction. Each gas is one molecule in a box, at the same cutoff. Structures were converged on r²SCAN+rVV10's own forces, to 0.03 eV/Å unless a doubt says otherwise, by our optimiser, in which a learned potential only chooses the next point. Each energy is then a single point with a search for lower electronic states, magnetic ones included. The values in HSE06-D3(BJ), rev-vdW-DF2 and RPBE are such single points on r²SCAN+rVV10's structures, and not those methods' own minima or saddles. RPBE has no dispersion term, so can put a state that dispersion binds, as it does a large adsorbed molecule, far too high.", "search": "Paths were searched with the potential PET-MAD (PET-MAD-S 1.6, learned from r²SCAN without spin), with D3(BJ) added. From 10 choices of reacting atoms it relaxed 112 poses with the bonds half made, tried to climb from 16 of them to saddles, and drove the bonds from 26 other starts, and found 6 paths, repeats included. The choices were of these sorts: the two halves go to the two atoms of one dimer; the two halves go to neighbouring atoms of two dimers in one row; the two halves go to facing atoms of two dimer rows; the two halves go to opposite ends of two neighbouring dimers. 2 of the lowest paths were then tried in DFT. The record gives one that runs downhill from the gas if there is one, and otherwise the lowest, preferring those without side reactions. Each saddle has a negative curvature in DFT, and was followed down on both sides. A lower path, or another reaction altogether, may exist. Any barrier between the gas and the path's start wasn't searched for in DFT.", "zero_point_terms": "They are harmonic, from the vibrations of 11 atoms at and around the reacting bonds, with all the others held. Each is for r²SCAN+rVV10's own states, and needn't suit a method whose value is between others.", "warnings": "The optimiser's points go through the program's interface for dynamics, which can warn of a trajectory's energy whenever the search jumps to an unrelated structure. A real change of electronic state at a given structure shows against its single point, and is then listed as a doubt."}, "known_errors": ["This sort of step missed our check against measurements. Against 3 measured activation energies of hydrides' and HCl's sticking on Si(001) and Ge(001), with zero-point terms added and the lowest of our mechanisms for each, r²SCAN+rVV10 was off by 0.33 eV on average (98% of their mean size), and too low in each. On the same structures the error was 0.26 eV (77%) in HSE06-D3(BJ), 0.21 eV (62%) in rev-vdW-DF2, 0.19 eV (57%) in RPBE. An apparent activation energy of sticking is only a rough measure of the saddle's energy from the gas.", "In 94 random steps of this kind, a second search with two to four times the tries found a path more than 0.1 eV lower, or one with no barrier, in 6, where barriers averaged 1.0 eV. Six slower ones hadn't ended, and neither search can find a mechanism that wasn't among its routes.", "On our structures, mostly of non-metals, VASP's single points repeated 133 of r²SCAN+rVV10's barriers to 0.008 eV on average (1% of their mean size), and 159 reaction energies to 0.012 eV (1%). A finer k-mesh moved such values by under 0.01 eV on average (under 1%), and by 0.17 eV at most.", "Energies are electronic ones, extrapolated to no smearing, with no zero-point, thermal or entropy terms and no spin–orbit coupling. They hold for this slab and coverage, and the slab's size wasn't varied for this case."], "reacting_bonds": {"site_and_mechanism": "the two halves go to the two atoms of one dimer", "bonds_to_form": ["Si145–Si11", "Cl146–Si12"], "bonds_to_break": ["Si145–Cl146"]}, "outcome": "One saddle was found on the path.", "values": [{"quantity": "barrier", "definition": "The energy of the saddle less that of the adsorbed complex. The path itself starts 0.03 eV above the latter, and no barrier between those two was calculated.", "eV": {"r²SCAN+rVV10": 0.28, "HSE06-D3(BJ)": 0.28, "rev-vdW-DF2": 0.28, "RPBE": 0.32}, "agreement": "The slab's 3 methods with dispersion span 0.00 eV, or 0% of r²SCAN+rVV10's value.", "zero_point_term_to_add_eV": {"r²SCAN+rVV10": 0.0}}, {"quantity": "saddle's energy from the gas", "definition": "The energy of the saddle less that of the reactants apart. It's negative where the saddle lies below the gas's level.", "eV": {"r²SCAN+rVV10": -0.13, "HSE06-D3(BJ)": -0.33, "rev-vdW-DF2": -0.14, "RPBE": 0.57}, "agreement": "The slab's 3 methods with dispersion agree on the sign, and span 0.20 eV, or 154% of r²SCAN+rVV10's value. RPBE, without dispersion, has the opposite sign to r²SCAN+rVV10.", "zero_point_term_to_add_eV": {"r²SCAN+rVV10": 0.01}}, {"quantity": "reverse barrier", "definition": "The energy of the saddle less that of the path's end.", "eV": {"r²SCAN+rVV10": 2.44, "HSE06-D3(BJ)": 2.47, "rev-vdW-DF2": 2.29, "RPBE": 2.18}, "agreement": "The slab's 3 methods with dispersion span 0.18 eV, or 7% of r²SCAN+rVV10's value.", "zero_point_term_to_add_eV": {"r²SCAN+rVV10": -0.02}}, {"quantity": "largest rise", "definition": "Each method's own largest rise from one state to a later one, between the reactants and the products, among the states that it calculated. In r²SCAN+rVV10 it's from the adsorbed complex to the saddle.", "eV": {"r²SCAN+rVV10": 0.28, "HSE06-D3(BJ)": 0.28, "rev-vdW-DF2": 0.28, "RPBE": 0.57}, "agreement": "The slab's 3 methods with dispersion span 0.00 eV, or 0% of r²SCAN+rVV10's value.", "zero_point_term_to_add_eV": {"r²SCAN+rVV10": 0.0}}, {"quantity": "adsorption energy", "definition": "The energy of the adsorbed complex less that of the reactants apart. It's negative where the gas binds, before it reacts. Only places near the reacting sites were searched.", "eV": {"r²SCAN+rVV10": -0.41, "HSE06-D3(BJ)": -0.61, "rev-vdW-DF2": -0.42, "RPBE": 0.26}, "agreement": "The slab's 3 methods with dispersion agree on the sign, and span 0.20 eV, or 49% of r²SCAN+rVV10's value. RPBE, without dispersion, has the opposite sign to r²SCAN+rVV10.", "zero_point_term_to_add_eV": {"r²SCAN+rVV10": 0.01}}, {"quantity": "reaction energy", "definition": "The energy of the path's end less that of the reactants apart. It's negative where the step releases energy. The product is the minimum in which this path ends, and may not be the lowest.", "eV": {"r²SCAN+rVV10": -2.57, "HSE06-D3(BJ)": -2.8, "rev-vdW-DF2": -2.43, "RPBE": -1.6}, "agreement": "The slab's 3 methods with dispersion agree on the sign, and span 0.37 eV, or 14% of r²SCAN+rVV10's value. RPBE, without dispersion, has the same sign as r²SCAN+rVV10.", "zero_point_term_to_add_eV": {"r²SCAN+rVV10": 0.03}}], "rate_constants": {"about": "log₁₀ of rates in s⁻¹ over one saddle at one site, by harmonic transition-state theory. Each takes its method's energies, and r²SCAN+rVV10's quantum vibrations of the atoms that the zero-point terms cover, with those under 50 cm⁻¹ raised to that. The spread is that of the methods with dispersion. It isn't the whole error, since tunnelling, other paths, anharmonic motion and the other atoms' entropy are left out. None is given where a barrier is too low for the theory, or from a molecule that the method binds by under 3kT. They haven't been checked against measurements, and aren't rates of growth or etching.", "tables": [{"of": "From the gas over the saddle. It's for a free site and an ideal gas at 1 Torr, and holds while adsorbed molecules mostly desorb again. None is given where they would mostly fill the site.", "rates": [{"celsius": 400, "log10_per_second": {"r²SCAN+rVV10": 1.8, "HSE06-D3(BJ)": 3.3, "rev-vdW-DF2": 1.9, "RPBE": -3.5}, "spread_in_decades": 1.5}, {"celsius": 600, "log10_per_second": {"r²SCAN+rVV10": 1.8, "HSE06-D3(BJ)": 3.0, "rev-vdW-DF2": 1.9, "RPBE": -2.3}, "spread_in_decades": 1.2}, {"celsius": 800, "log10_per_second": {"r²SCAN+rVV10": 1.8, "HSE06-D3(BJ)": 2.8, "rev-vdW-DF2": 1.9, "RPBE": -1.5}, "spread_in_decades": 1.0}, {"celsius": 1000, "log10_per_second": {"r²SCAN+rVV10": 1.9, "HSE06-D3(BJ)": 2.7, "rev-vdW-DF2": 1.9, "RPBE": -0.9}, "spread_in_decades": 0.8}]}, {"of": "From the adsorbed complex over the saddle. The molecule can desorb instead, so this doesn't rank gases by how readily they react.", "rates": [{"celsius": 400, "log10_per_second": {"r²SCAN+rVV10": 9.8, "HSE06-D3(BJ)": 9.8, "rev-vdW-DF2": 9.8, "RPBE": null}, "spread_in_decades": 0.0}, {"celsius": 600, "log10_per_second": {"r²SCAN+rVV10": 10.3, "HSE06-D3(BJ)": 10.3, "rev-vdW-DF2": 10.3, "RPBE": null}, "spread_in_decades": 0.0}, {"celsius": 800, "log10_per_second": {"r²SCAN+rVV10": 10.6, "HSE06-D3(BJ)": 10.6, "rev-vdW-DF2": 10.6, "RPBE": null}, "spread_in_decades": 0.0}, {"celsius": 1000, "log10_per_second": {"r²SCAN+rVV10": 10.8, "HSE06-D3(BJ)": 10.8, "rev-vdW-DF2": 10.8, "RPBE": null}, "spread_in_decades": 0.0}]}, {"of": "Backwards from the path's end over the saddle.", "rates": [{"celsius": 400, "log10_per_second": {"r²SCAN+rVV10": -5.7, "HSE06-D3(BJ)": -5.9, "rev-vdW-DF2": -4.5, "RPBE": -3.7}, "spread_in_decades": 1.4}, {"celsius": 600, "log10_per_second": {"r²SCAN+rVV10": -1.5, "HSE06-D3(BJ)": -1.7, "rev-vdW-DF2": -0.6, "RPBE": 0.0}, "spread_in_decades": 1.1}, {"celsius": 800, "log10_per_second": {"r²SCAN+rVV10": 1.1, "HSE06-D3(BJ)": 1.0, "rev-vdW-DF2": 1.8, "RPBE": 2.3}, "spread_in_decades": 0.8}, {"celsius": 1000, "log10_per_second": {"r²SCAN+rVV10": 2.9, "HSE06-D3(BJ)": 2.8, "rev-vdW-DF2": 3.5, "RPBE": 3.9}, "spread_in_decades": 0.7}]}]}, "notes": ["A separate search over sites and conformers found no product of this equation alone that lies more than 0.05 eV below this path's.", "HSE06-D3(BJ)'s values are less sure, since the program warned of the surface before the step, the saddle, the path's end and the adsorbed complex (dispersion reference change)."], "states": {"about": "All of these are r²SCAN+rVV10's, unless a key names another method. An atom's number is its place in the cell, and a bonded neighbour is any atom within about 1.3 times the sum of the covalent radii, which at a saddle can be a mere contact. Energies count from the surface before the step, with any arriving gas far away. An imaginary wavenumber is from DFT's curvature along a direction that the optimiser's model gave, so its size is a lower limit. Bader's charges are left out where their basins were doubtful, and on a slab with covalent bonds between like atoms, where their signs can mislead. Löwdin's are on another scale, and are too positive by the electrons that their orbitals miss, as their mean shows. A slab's gap and edges are those of the whole thin slab at its k-points, surface states and underside included, so they aren't the material's own. Those points omit Γ, so they can overstate even the slab's gap, and serve only to compare states. Where a molecule has no bound empty level, its LUMO is a state of its box. The dipole is the whole cell's, and is positive where its positive end is on top.", "in_order": [{"state": "the surface before the step", "is": "a minimum", "bonded_neighbours_Å": {"Si11": "Si12 2.34, Si23 2.39, Si27 2.39", "Si12": "Si24 2.33, Si28 2.33, Si11 2.34"}, "loewdin_charges_e": {"Si11": -0.12, "Si12": 0.24, "mean of all atoms": 0.04}, "gap_eV": {"r²SCAN+rVV10": 0.58, "HSE06-D3(BJ)": 0.96}, "band_edges_from_the_vacuum_eV": {"r²SCAN+rVV10": {"highest_filled": -5.34, "lowest_empty": -4.76}, "HSE06-D3(BJ)": {"highest_filled": -5.51, "lowest_empty": -4.55}}, "dipole_e_Å": -0.33}, {"state": "the arriving gas", "is": "a molecule of SiCl₄", "lengths_Å": {"Si145–Cl146": 2.02}, "bonded_neighbours_Å": {"Si145": "Cl146 2.02, Cl147 2.02, Cl148 2.02, Cl149 2.02", "Cl146": "Si145 2.02"}, "loewdin_charges_e": {"Si145": 1.19, "Cl146": -0.2, "mean of all atoms": 0.08}, "homo_lumo_gap_eV": {"r²SCAN+rVV10": 7.08, "HSE06-D3(BJ)": 7.89}}, {"state": "the adsorbed complex", "is": "a minimum off the path, the lowest that was found with the gas whole, which may lie at another site", "energy_eV": -0.41, "lengths_Å": {"Si145–Cl146": 2.03, "Cl149–Si10": 3.21, "Cl146–Si15": 3.7}, "bonded_neighbours_Å": {"Si10": "Si26 2.33, Si22 2.34, Si9 2.35", "Si15": "Si27 2.33, Si31 2.33, Si16 2.34", "Si145": "Cl148 2.02, Cl147 2.02, Cl146 2.03, Cl149 2.04", "Cl146": "Si145 2.03", "Cl149": "Si145 2.04"}, "loewdin_charges_e": {"Si10": 0.24, "Si15": 0.23, "Si145": 1.17, "Cl146": -0.18, "Cl149": -0.18, "mean of all atoms": 0.04}, "gap_eV": {"r²SCAN+rVV10": 0.59, "HSE06-D3(BJ)": 0.97}, "dipole_e_Å": -0.15}, {"state": "the path's start", "is": "a minimum", "energy_eV": -0.38, "lengths_Å": {"Si145–Si11": 4.25, "Cl146–Si12": 2.95, "Si145–Cl146": 2.05}}, {"state": "the saddle", "is": "a saddle", "energy_eV": -0.13, "lengths_Å": {"Si145–Si11": 3.18, "Cl146–Si12": 2.42, "Si145–Cl146": 2.15}, "angles_deg": {"Cl146–Si145–Si11": 79, "Si145–Cl146–Si12": 107}, "imaginary_wavenumber_per_cm": 114, "bonded_neighbours_Å": {"Si11": "Si12 2.37, Si23 2.37, Si27 2.37", "Si12": "Si24 2.35, Si28 2.35, Si11 2.37, Cl146 2.42", "Si145": "Cl148 2.03, Cl147 2.03, Cl149 2.05, Cl146 2.15", "Cl146": "Si145 2.15, Si12 2.42"}, "loewdin_charges_e": {"Si11": -0.18, "Si12": 0.26, "Si145": 1.1, "Cl146": -0.06, "mean of all atoms": 0.04}, "gap_eV": {"r²SCAN+rVV10": 0.62, "HSE06-D3(BJ)": 1.0}, "dipole_e_Å": -0.17}, {"state": "the path's end", "is": "a minimum", "energy_eV": -2.57, "lengths_Å": {"Si145–Si11": 2.32, "Cl146–Si12": 2.08, "Si145–Cl146": 4.04}, "bonded_neighbours_Å": {"Si11": "Si145 2.32, Si27 2.35, Si23 2.35, Si12 2.41", "Si12": "Cl146 2.08, Si28 2.36, Si24 2.36, Si11 2.41", "Si145": "Cl149 2.04, Cl147 2.04, Cl148 2.06, Si11 2.32", "Cl146": "Si12 2.08"}, "loewdin_charges_e": {"Si11": -0.02, "Si12": 0.38, "Si145": 0.93, "Cl146": -0.22, "mean of all atoms": 0.04}, "gap_eV": {"r²SCAN+rVV10": 0.65, "HSE06-D3(BJ)": 1.03}, "dipole_e_Å": -0.49}]}, "structures": {"about": "Positions in Å of the reacting groups and the atoms that hold them, with the vacuum along +z. The slab is periodic in its plane, so two bonded atoms may be printed a cell apart. The minima and saddles are r²SCAN+rVV10's.", "the path's start": "Si11 8.30 7.69 15.29; Si12 10.56 7.69 14.58; Si23 7.80 5.88 13.81; Si24 11.42 5.66 13.79; Si27 7.80 9.49 13.81; Si28 11.42 9.71 13.79; Si145 10.86 7.69 18.68; Cl146 12.14 7.69 17.08; Cl147 9.72 9.35 18.60; Cl148 9.73 6.03 18.61; Cl149 11.99 7.70 20.35", "the saddle": "Si11 8.35 7.69 15.19; Si12 10.66 7.69 14.68; Si23 7.79 5.85 13.79; Si24 11.42 5.66 13.78; Si27 7.79 9.52 13.79; Si28 11.42 9.72 13.78; Si145 9.49 7.69 18.16; Cl146 11.31 7.69 17.01; Cl147 8.50 9.45 18.14; Cl148 8.50 5.92 18.14; Cl149 10.41 7.69 19.99", "the path's end": "Si11 8.48 7.69 14.93; Si12 10.89 7.69 14.94; Si23 7.79 5.78 13.74; Si24 11.42 5.70 13.79; Si27 7.79 9.59 13.74; Si28 11.42 9.68 13.79; Si145 7.56 7.68 17.06; Cl146 11.60 7.69 16.89; Cl147 8.08 9.36 18.10; Cl148 5.50 7.64 16.93; Cl149 8.14 6.03 18.10"}, "run_times": ["relaxations with the learned potential PET-MAD and D3(BJ) (144 atoms): 34 s on 8 vCPUs (AMD EPYC).", "r²SCAN+rVV10 relaxation in our DFT code, with the learned potential PET-MAD choosing the steps, 11 runs (144 to 149 atoms): 44 to 418 s each on 16 vCPUs (AMD EPYC, Intel Xeon, Intel Xeon 6975P-C).", "r²SCAN+rVV10 single point in our DFT code, with a search for lower electronic states, 14 runs (144 to 149 atoms): 110 to 425 s each on 16 vCPUs (AMD EPYC, Intel Xeon, Intel Xeon 6975P-C, Intel Xeon Platinum 8488C).", "search for the step's paths with the learned potential PET-MAD and D3(BJ) (149 atoms): 5,200 s on 16 vCPUs (Intel Xeon).", "r²SCAN+rVV10 relaxation of a molecule in our DFT code, with the learned potential PET-MAD choosing the steps (5 atoms): 13 s on 8 vCPUs (AMD EPYC).", "r²SCAN+rVV10 single point of a molecule in our DFT code, with a search for lower electronic states (5 atoms): 20 s on 8 vCPUs (AMD EPYC).", "r²SCAN+rVV10 search for saddles and their ends in our DFT code, with the learned potential PET-MAD choosing the steps (149 atoms): 670 s on 16 vCPUs (AMD EPYC).", "rev-vdW-DF2 single point of a molecule in our DFT code, with a search for lower electronic states (5 atoms): 12 s on 8 vCPUs (AMD EPYC).", "RPBE single point of a molecule in our DFT code, with a search for lower electronic states (5 atoms): 16 s on 8 vCPUs (Intel Xeon).", "HSE06-D3(BJ) single point of a molecule in our DFT code, with a search for lower electronic states (5 atoms): 14 s on 8 vCPUs (AMD EPYC).", "rev-vdW-DF2 single point in our DFT code, with a search for lower electronic states (144 atoms): 59 s on 16 vCPUs (AMD EPYC).", "RPBE single point in our DFT code, with a search for lower electronic states (144 atoms): 51 s on 16 vCPUs (AMD EPYC).", "HSE06-D3(BJ) single point in our DFT code, with a search for lower electronic states (144 atoms): 22 s on one H200.", "rev-vdW-DF2 single points on 3 structures in our DFT code, with a search for lower electronic states (149 atoms): 272 s on 16 vCPUs (AMD EPYC).", "RPBE single points on 3 structures in our DFT code, with a search for lower electronic states (149 atoms): 264 s on 16 vCPUs (Intel Xeon).", "HSE06-D3(BJ) single points on 3 structures in our DFT code, with a search for lower electronic states (149 atoms): 60 s on one H200.", "r²SCAN+rVV10 force constants by finite differences in our DFT code, 4 runs (144 to 149 atoms): 368 to 1,497 s each on 16 vCPUs (AMD EPYC, Intel Xeon).", "r²SCAN+rVV10 force constants by finite differences in our DFT code (5 atoms): 76 s on 8 vCPUs (AMD EPYC).", "search for the lowest product with the learned potential PET-MAD and D3(BJ) (149 atoms): 431 s on 16 vCPUs (AMD EPYC)."]}